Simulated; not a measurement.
{"title": "Selective deposition: the packing of a layer of EtOH [ethanol] on amorphous MoO₃ with 4.1 OH per nm² (a model of molybdenum's native oxide)", "series": [{"series": "Selective deposition: a layer of EtOH [ethanol] on each surface", "what_changes": "the surface"}, {"series": "Selective deposition: a layer of each inhibitor on amorphous MoO₃ with 4.1 OH per nm² (a model of molybdenum's native oxide)", "what_changes": "the inhibitor"}], "layer": "a layer of C₂H₅O from EtOH, held by O–Mo bonds, in place of some of the face's OH", "equation": "EtOH + OH* → C₂H₅O* + H₂O", "notation": "A star marks what is bound to the surface.", "method": {"slab": "The slab is a free film of fixed area, which a learned potential quenched from the melt, gave three split water molecules on top, and annealed. r²SCAN+rVV10 then relaxed it, and found no lower form in three anneals of 2 ps from 600 K. Its lower part is held, and its back is bare. For this record DFT relaxed all but the 43 held atoms of the slab's 105 (Mo₂₄H₆O₇₅), in a periodic cell of 13.00 by 13.00 Å at 120° (1.46 nm²) that is 30 Å high.", "dft": "Plane-wave PAW DFT, with a cutoff of 540 eV (around which the plane waves fade out), the Γ point alone, Gaussian smearing of 0.01 eV and a dipole correction. Each gas is one molecule in a box, at the same cutoff. Structures were converged on r²SCAN+rVV10's own forces, nearly always to 0.04 eV/Å, and to 0.1 unless a doubt says otherwise, by our optimiser, in which a learned potential only chooses the next point. Each energy is then a single point with a search for lower electronic states, magnetic ones included. The values in HSE06-D3(BJ), optB88-vdW, rev-vdW-DF2 and ωB97M-V are such single points on r²SCAN+rVV10's structures, and not those methods' own minima or saddles.", "form": "Its form is the product of a first reaction on the clean face: condensation of its O–H with the face's O–H group. Our rule on r²SCAN+rVV10's rates picked it as the likeliest to last, of the forms that were calculated.", "search": "Molecules were added one at a time, from 477 starts in all, which the potential PET-MAD (PET-MAD-S 1.6, learned from r²SCAN without spin), with D3(BJ) added, relaxed and ranked. In that search each took the lowest site that was left, and the earlier ones kept theirs, though DFT may have preferred other sites at each coverage. The best were also annealed from 450 K with a second learned potential. At each listed coverage DFT took a few steps from the best few of each search, and relaxed the lowest. A lower packing may exist."}, "known_errors": ["This method's transition states missed our check against measurements: r²SCAN+rVV10 put 18 of 19, mostly of small molecules on silicon and metals, lower against the gas than experiments do, and was off by 0.38 eV on average (76% of their mean size, or 3.7 decades in a rate at 250 °C), and rev-vdW-DF2 by 0.30 eV (59%). A second check judged r²SCAN+rVV10's mean errors by pass marks that we fixed beforehand. Its measurements are mostly of small molecules, and its desorptions mostly of weakly bound ones, near 200 K. The 55 free-energy barriers to desorption from metals were 22% off, mostly too high, which passes, but is no better than guessing one value for all (rev-vdW-DF2 was 30% off, mostly too low, and misses). Without Au and Ag r²SCAN+rVV10's error is 32%, which would miss. The 31 on bare oxides and graphite were 18% off, which passes (rev-vdW-DF2 was 29% off, and misses). The 20 prefactors of desorption were 1.5 decades off, mostly too high, which only just passes, but is no better than guessing one value for all. The 16 free-energy barriers to a first reaction on metals were 26% off, mostly too low, which misses (rev-vdW-DF2 was 26% off, mostly too low, and misses). The 14 free-energy barriers to a layer's decomposition on metals were 51% off, mostly too high, which misses, and is no better than guessing one value for all (rev-vdW-DF2 was 50% off, and misses). The worst was four times too high, in a perfect layer that left its fragments no free site, and 3 more layers gave no value. The 10 chances that a precursor reacts at a collision were 4.2 decades off, too high in 8, which misses, and is no better than guessing one value for all (rev-vdW-DF2 was 4.0 decades off, too high in 8, and misses). About half of those references are our estimates from the dose that saturates a face, whereas the calculation is for its best site. The 12 chances that H₂ or CH₄ reacts at a collision with a metal were 1.6 decades off, too high in 12, which passes (rev-vdW-DF2 was 1.0 decades off, too high in 10, and passes). The 43 full layers' densities were 27% off, which misses. On metals the outcome was right for 42 of 43 molecules that react on heating, and 18 of 27 that leave whole, which misses. Another 5 of its slowest cases hadn't ended. No rate was checked for a precursor of Mo, Ru or Hf, on a native oxide, or for any precursor on a layer.", "Of 30 random early layers that were searched again, twice as hard and from another seed, 28 (nine on conductors) were compared in r²SCAN+rVV10, as the other two had since been given another form. The full layer's count changed in 10 (36%), by one molecule in seven and by two in three, so its density is rough. At the same coverage the mean energy of adding moved by 0.05 eV on average (4% of its mean size), either way. The first molecule's moved by over 0.1 eV in five, and by 0.69 eV (32%) at most.", "This is one patch of 1.5 nm² of one glass, whose sites differ from each other and from other patches'. It has a hollow about 5 Å deep. All of its Mo is Mo(VI), where a real native oxide has lower oxides and the metal beneath it, which can take or give electrons.", "Every molecule takes one form, that of the first on the clean face, and counts only if it lies about as close to the face as that. Later reactions, such as further bonds to the face or cross-links, are left out, as are the barriers to adding each molecule. The cell holds a whole number of molecules, so the density comes in steps of 0.68 per nm². A real layer has disorder and gaps that so small a cell can't show.", "Energies are electronic ones, extrapolated to no smearing, with no zero-point, thermal or entropy terms and no spin–orbit coupling. They hold for this slab and coverage, and the slab's size wasn't varied for this case.", "These are calculated steps on ideal slabs, and no forecast of whether or where a film grows, even where the methods agree. A rule that we built on such steps called 22 of 50 published cases of selective deposition rightly (44%), where always saying “no selectivity” gets 25."], "doubts": ["Some of these results are doubtful; see the notes after them."], "coverages": {"about": "An energy of adding is the equation's, for each molecule that was added since the row before, and is negative where that is favourable. Heights are those of each molecule's top atom above the clean face's four highest heavy atoms. The hidden share and the widest opening (a circle's diameter) are of the molecules' van der Waals spheres, seen from straight above. The spacing is the mean distance to the nearest molecule's foot. Charges are Bader's, for each molecule's largest fragment. All but the energies are r²SCAN+rVV10's.", "in_order": [{"molecules": 0, "per_nm2": 0.0, "protons_on_the_face": {"O–H": 6}, "dipole_e_Å": 0.27, "levels_from_the_vacuum_eV": {"highest_filled": -8.36, "lowest_empty": -6.07}}, {"molecules": 1, "per_nm2": 0.7, "energy_of_adding_eV": {"r²SCAN+rVV10": -0.36, "rev-vdW-DF2": -0.35, "optB88-vdW": -0.41, "HSE06-D3(BJ)": -0.39, "ωB97M-V": -0.34}, "bonds_to_the_face": {"O–Mo": {"for_each_molecule": 2.0, "mean_Å": 2.09}}, "heights_Å": [2.6], "spacing_Å": 13.0, "hidden_share": 0.12, "widest_opening_Å": 10.1, "charge_e": -0.51, "protons_on_the_face": {"O–H": 5}, "dipole_e_Å": 0.52, "levels_from_the_vacuum_eV": {"highest_filled": -8.05, "lowest_empty": -5.77}}, {"molecules": 2, "per_nm2": 1.4, "bonds_to_the_face": {"O–Mo": {"for_each_molecule": 1.5, "mean_Å": 2.0}}, "heights_Å": [2.5, 2.6], "spacing_Å": 5.1, "hidden_share": 0.24, "widest_opening_Å": 8.4, "charge_e": -0.42, "protons_on_the_face": {"O–H": 4}, "dipole_e_Å": 0.85, "levels_from_the_vacuum_eV": {"highest_filled": -7.66, "lowest_empty": -5.29}}, {"molecules": 3, "per_nm2": 2.0, "bonds_to_the_face": {"O–Mo": {"for_each_molecule": 1.3, "mean_Å": 1.96}}, "heights_Å": [0.8, 2.3, 2.6], "spacing_Å": 4.9, "hidden_share": 0.35, "widest_opening_Å": 7.6, "charge_e": -0.42, "protons_on_the_face": {"O–H": 3}, "dipole_e_Å": 1.06, "levels_from_the_vacuum_eV": {"highest_filled": -7.13, "lowest_empty": -4.94}}, {"molecules": 4, "per_nm2": 2.7, "bonds_to_the_face": {"O–Mo": {"for_each_molecule": 1.2, "mean_Å": 1.93}}, "heights_Å": [0.8, 0.9, 2.6, 3.0], "spacing_Å": 3.4, "hidden_share": 0.46, "widest_opening_Å": 6.7, "charge_e": -0.4, "protons_on_the_face": {"O–H": 2}, "dipole_e_Å": 1.14, "levels_from_the_vacuum_eV": {"highest_filled": -7.09, "lowest_empty": -4.89}}, {"molecules": 5, "per_nm2": 3.4, "is": "the full layer", "bonds_to_the_face": {"O–Mo": {"for_each_molecule": 1.2, "mean_Å": 1.92}}, "heights_Å": [1.0, 1.0, 2.1, 2.5, 2.6], "spacing_Å": 2.8, "hidden_share": 0.58, "widest_opening_Å": 3.5, "charge_e": -0.4, "protons_on_the_face": {"O–H": 1}, "dipole_e_Å": 1.16, "levels_from_the_vacuum_eV": {"highest_filled": -7.25, "lowest_empty": -5.17}}, {"molecules": 6, "per_nm2": 4.1, "is": "one more than the full layer", "bonds_to_the_face": {"O–Mo": {"for_each_molecule": 1.3, "mean_Å": 1.98}}, "heights_Å": [1.0, 1.0, 1.0, 1.8, 2.1, 2.2], "spacing_Å": 2.7, "hidden_share": 0.67, "widest_opening_Å": 3.1, "charge_e": -0.43, "dipole_e_Å": 1.14, "levels_from_the_vacuum_eV": {"highest_filled": -7.29, "lowest_empty": -5.18}}]}, "full_layer": {"criterion": "By our own criterion the layer is full once further molecules would each gain over 0.6 eV less than the first, on average. That includes 0.1 eV, as its first molecule lies deeper than in the separate calculation on the clean face. The rest is the least limit that we use.", "molecules": 5, "per_nm2": 3.4, "count_by_each_method_among_the_listed_coverages": {"r²SCAN+rVV10": 5, "rev-vdW-DF2": 5, "optB88-vdW": 5, "HSE06-D3(BJ)": 5, "ωB97M-V": 5}}, "values": [{"quantity": "the energy of adding the first molecule", "eV": {"r²SCAN+rVV10": -0.36, "rev-vdW-DF2": -0.35, "optB88-vdW": -0.41, "HSE06-D3(BJ)": -0.39, "ωB97M-V": -0.34}, "agreement": "The slab's 5 methods with dispersion agree on the sign, and span 0.07 eV, or 19% of r²SCAN+rVV10's value."}, {"quantity": "the mean energy of adding a molecule, up to the full layer", "eV": {"r²SCAN+rVV10": -0.1, "rev-vdW-DF2": -0.13, "optB88-vdW": -0.21, "HSE06-D3(BJ)": -0.08, "ωB97M-V": -0.09}, "agreement": "The slab's 5 methods with dispersion agree on the sign, and span 0.13 eV, or 130% of r²SCAN+rVV10's value."}], "notes": ["HSE06-D3(BJ)'s values are less sure, since the program warned of the clean slab, the cell with 1 molecule, the cell with 2 molecules, the cell with 3 molecules, the cell with 4 molecules, the cell with 5 molecules, the cell with 6 molecules and the layer with a hole (dispersion reference change)."], "structure": {"about": "The full layer as r²SCAN+rVV10 relaxed it, in Å, without the hydrogens on carbon. The vacuum lies along +z.", "cell_in_the_plane": [[13.0, 0.0], [-6.5, 11.26]], "molecules": ["C -3.64 8.23 19.48; C -4.43 8.34 18.20; O -3.66 9.04 17.19", "C 6.34 11.86 19.66; C 5.84 12.60 18.44; O 4.99 11.77 17.66", "C 1.75 10.55 17.98; C 2.14 9.76 16.75; O 3.25 10.41 16.10", "C 11.89 5.30 17.90; C 11.17 5.48 16.59; O 10.26 6.62 16.66", "C 4.52 3.29 18.78; C 5.24 2.25 17.97; O 6.66 2.47 17.92"], "atoms_of_the_face_that_they_are_bonded_to": "Mo 7.90 3.83 18.01; Mo -2.08 8.27 16.08; Mo -4.19 10.92 16.38; Mo 5.03 10.37 16.47"}, "notes_on_the_results": {"doubts": ["D3's coefficients for Mo switch near these structures, by a step of about 0.17 eV for each such atom, so HSE06-D3(BJ)'s values are less sure."]}, "run_times": ["search for a layer's packing with the learned potential PET-MAD and D3(BJ), 7 runs (113 to 161 atoms): 3 to 533 s each on 32 vCPUs (AMD EPYC, Intel Xeon).", "r²SCAN+rVV10 relaxation, with the learned potential PET-MAD choosing the steps, 6 runs (105 to 141 atoms): 28 to 490 s each on 16 vCPUs (AMD EPYC, Intel Xeon).", "r²SCAN+rVV10 single point, with a search for lower electronic states, 9 runs (105 to 141 atoms): 160 to 531 s each on 16 vCPUs (AMD EPYC, Intel Xeon).", "anneals by molecular dynamics, and relaxations with a learned potential, and not DFT, 6 runs (111 to 141 atoms): 116 to 159 s each on one shared H100.", "r²SCAN+rVV10 start of a relaxation, with the learned potential PET-MAD choosing the steps, 30 runs (111 to 141 atoms): 73 to 396 s each on 16 vCPUs (AMD EPYC, Intel Xeon).", "r²SCAN+rVV10 relaxation of a molecule in the DFT code, with the learned potential PET-MAD choosing the steps, 2 runs (3 to 9 atoms): 31 to 46 s each on 8 vCPUs (AMD EPYC, Intel Xeon).", "r²SCAN+rVV10 single point of a molecule in the DFT code, with a search for lower electronic states, 2 runs (3 to 9 atoms): 17 to 61 s each on 8 vCPUs (AMD EPYC, Intel Xeon).", "search for a layer's weakest molecule with the learned potential PET-MAD and D3(BJ) (145 atoms): 125 s on 16 vCPUs (Intel Xeon).", "rev-vdW-DF2 single point, with a search for lower electronic states, 8 runs (105 to 141 atoms): 48 to 133 s each on 16 vCPUs (AMD EPYC, Intel Xeon).", "optB88-vdW single point, with a search for lower electronic states, 8 runs (105 to 141 atoms): 45 to 256 s each on 16 vCPUs (AMD EPYC, Intel Xeon).", "HSE06-D3(BJ) single point, with a search for lower electronic states (105 atoms): 25 s on one H200.", "ωB97M-V single point, with a search for lower electronic states (105 atoms): 53 s on one H200.", "HSE06-D3(BJ) single point, with a search for lower electronic states, 7 runs (111 to 141 atoms): 407 to 1,148 s each on 16 vCPUs (AMD EPYC, Intel Xeon).", "ωB97M-V single point, with a search for lower electronic states, 7 runs (111 to 141 atoms): 1,763 to 6,146 s each on 16 vCPUs (AMD EPYC, Intel Xeon).", "rev-vdW-DF2 single point of a molecule in the DFT code, with a search for lower electronic states, 2 runs (3 to 9 atoms): 14 s each on 8 vCPUs (AMD EPYC).", "optB88-vdW single point of a molecule in the DFT code, with a search for lower electronic states, 2 runs (3 to 9 atoms): 14 s each on 8 vCPUs (AMD EPYC).", "HSE06-D3(BJ) single point of a molecule in the DFT code, with a search for lower electronic states, 2 runs (3 to 9 atoms): 14 to 16 s each on 8 vCPUs (AMD EPYC).", "ωB97M-V single point of a molecule in the DFT code, with a search for lower electronic states, 2 runs (3 to 9 atoms): 41 to 43 s each on 8 vCPUs (AMD EPYC)."]}